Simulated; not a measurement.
{"formula": "AlN", "space_group": "P6_3mc", "property": "point defect", "of": {"defect": "Al on N's site", "site": ["N", "2a", 0, 0, 0.3105]}, "method": {"name": "r²SCAN supercell at one k-point, searched from several starting structures in PBEsol, corrected for its size, and set against HSE06's band edges", "program": "VASP 6.6.1, with our DFT code for the band edges and the permittivity, and pydefect 0.10.1 for the correction", "known_error": "This sort of defect wasn't checked systematically, but donors' levels deeper than 0.1 eV were 0.4 eV from measured ones on average, and anion vacancies' 0.6 eV; formation energies were 0.5 eV off for Schottky and Frenkel pairs, nearly all in halides, and a like calculation of neutral oxygen vacancies was 0.8 eV off."}, "notes": ["Aligned by the mean electrostatic potential, HSE06's valence-band top lies 0.67 eV below r²SCAN's, and its conduction-band bottom 0.02 eV below r²SCAN's, whose gap is 4.66 eV with the supercell's settings. Unless it is said below, a deep level stays put while those edges move, so its depth changes by that edge's shift.", "The remaining notes are on the crystal's structure and ground state.", "A crystal with this formula and space group has been made, but this one began from another, predicted structure, and needn't have the same arrangement of atoms.", "The gap in r²SCAN is typically 20 to 30% too narrow, by our tests."], "structure": {"cell": {"a": 3.097, "c": 10.034}, "sites": [["Al", "2a", 0, 0, 0], ["Al", "2b", "1/3", "2/3", 0.2489], ["N", "2a", 0, 0, 0.3105], ["N", "2b", "1/3", "2/3", 0.0605]], "relaxed_in": "r²SCAN", "starting_structure": "a calculated one from the Open Quantum Materials Database"}, "values": {"host_band_gap_eV": 5.31, "stable_charges": [4, 3, 2, 1, 0, -1, -2], "further_charges_may_be_stable": true, "transition_levels": [{"charges": "+4/+3", "above_valence_band_eV": 1.82, "below_conduction_band_eV": 3.48}, {"charges": "+3/+2", "above_valence_band_eV": 2.8, "below_conduction_band_eV": 2.51}, {"charges": "+2/+1", "above_valence_band_eV": 3.27, "below_conduction_band_eV": 2.04}, {"charges": "+1/0", "above_valence_band_eV": 3.8, "below_conduction_band_eV": 1.51}, {"charges": "0/-1", "above_valence_band_eV": 3.97, "below_conduction_band_eV": 1.34}, {"charges": "-1/-2", "above_valence_band_eV": 4.81, "below_conduction_band_eV": 0.49}], "formation_energy_with_fermi_level_at_valence_band_top_eV": {"+4": null, "+3": -0.84, "+2": 1.96, "+1": 5.23, "0": 9.03, "-1": 13.0, "-2": 17.81}, "formation_energy_with_fermi_level_in_mid_gap_eV": 7.12, "growth_for_these_energies": {"favours_the_defect": "most", "chemical_potentials_from_elements_at_0_K_eV": {"Al": 0.0, "N": -3.24}, "in_equilibrium_with": ["elemental Al"]}, "opposite_growth": {"chemical_potentials_from_elements_at_0_K_eV": {"Al": -2.21, "N": -1.03}, "in_equilibrium_with": ["N₂ gas at 1000 K and 1 bar"], "adds_to_formation_energy_eV": 4.41}, "unpaired_electrons": {"+4": 0, "+3": 1, "+2": 2, "+1": 1, "0": 0, "-1": 1, "-2": 0}}, "ground_state": {"method": "r²SCAN", "program": "our DFT code", "energy_above_hull_meV_per_atom": 13, "magnetic_order": "none"}, "notes_on_the_results": {"notes": ["Charges from +4 to −2 were calculated, in a supercell of 96 atoms whose images lie 10.0 Å apart. There, at one mean-value k-point, away from Γ, VASP relaxed 24 defect structures with PBEsol, and then, with r²SCAN, the best at each charge that the defect held. A relaxation stops, often at its first step in the second functional, once it is predicted to gain under 4 meV more in the first or 8 meV in the second, and that gain is counted. One that runs out of steps may have up to 50 meV left. The size correction (after Kumagai and Oba) uses a static permittivity of 7.9 to 8.5 by axis. Of two sites it is on the one that is lowest at a charge of −2, by 0.14 eV in PBEsol. Its other charges were started only there, and on another site its levels may differ.", "At a charge of −2, it has 4 Al at 2.21 Å, where N had 4 Al at 1.89 Å. At a charge of −1, with one unpaired electron and 42% of the atoms' spin on two Al, it has 4 Al at 2.23 to 2.27 Å, where N had 4 Al at 1.89 Å. At a charge of 0, it has 1 N at 2.18 Å and 4 Al at 2.26 to 2.44 Å, where N had 4 Al at 1.89 Å, and lies 0.7 Å off the site, and one Al atom has moved 0.8 Å away from the defect's site. At a charge of +1, with one unpaired electron, it has 1 N at 2.09 Å and 3 Al at 2.30 to 2.34 Å, where N had 4 Al at 1.89 Å (of which 1 Al is now 2.57 Å away), and lies 0.8 Å off the site, and one Al atom has moved 0.9 Å away from the defect's site. At a charge of +2, with two unpaired electrons and 53% of the atoms' spin on four Al and one N, it has 3 N at 1.98 to 2.04 Å and 3 Al at 2.33 to 2.37 Å, where N had 4 Al at 1.89 Å (of which 1 Al is now 3.15 Å away), and lies 1.4 Å off the site.", "At a charge of +2 the defect can capture a hole from the valence-band top, which frees 2.80 eV. Its luminescence isn't settled, since the defect has no clear centre, which the size correction needs for a change of charge with the atoms held, so these numbers are only for information. The atoms then move, by 1.7 amu^½ Å in mass-weighted distance, and give 0.90 eV to phonons, so the emission peaks at 1.90 eV. Of that relaxation, 0.21 eV is the correction for the cell's size, mostly for the ions' polarisation beyond it. The motion and its forces are only those within the cell. By the forces that set off that motion, the phonons' mean energy is 69 meV. That makes the band 0.58 eV wide at half its height in the cold, and 0.63 eV at 300 K. The classical barrier to capture and the Huang–Rhys factor are too sensitive to the small forces that were left on the initial structure to be given. Any error in HSE06's gap passes into these energies. Stiff modes rule the phonons' mean energy, so a Huang–Rhys factor made from it would be a lower bound. In our tests in GaN, this method's emission peaks were 0.15 to 0.9 eV too low.", "Where this defect's charge is +4, +3 or +2, an atom has left its site, or a carrier lies some way off, so the defect has no clear centre. The size correction's point charge is then put at whichever of several places, among the defect's parts, makes the correction largest. One point charge describes so extended a defect only roughly, so those energies and their levels are less sure.", "N₂ is taken as no richer than at 1000 K and 1 bar, and all else is at 0 K. With the Fermi level near enough to the valence-band top its energy may be below zero, and if so it would form until it had pushed the Fermi level back.", "The size correction reaches 4.0 eV, so the energy at a charge of +4 and +3 is less sure. The charge 0 is stable by only 0.09 eV, which is within this method's error, so it may not be stable at all. Its structure at a charge of +4 and +3 isn't described here, and may differ by bonds that are broken or made. No charge more positive than +4 was calculated, though it may reach one, so a level may be missing, and the formation energy too high. Each charge's spin was chosen at a k-point that splits degenerate levels, and in PBEsol unless another came close there, so a higher one may be the true one. Only the nearest neighbours are listed, so longer bonds may be left out. HSE06 often makes so wide a gap too narrow, by a few tenths of an eV or, in the widest, by over 2 eV, so levels may lie further from one edge or both than is given, and one just inside the true gap may be missed. The edges' error also passes into the formation energies of charged states, and of those with a shallow or localised carrier.", "At one or more charges, the potentials at the distant atoms, on which the correction for the supercell's size is aligned, disagree among themselves. So that correction is unusually uncertain there, and the values that it's likeliest to spoil aren't given.", "The remaining notes are on the crystal's structure and ground state.", "The crystal lies 13 meV per atom above another structure of this formula, a measured one (COD 9008860) in space group P6_3mc too but with its atoms arranged differently."]}, "run_times": {"this_property": ["Our DFT code, r²SCAN single point (8 atoms, 192 k-points): 7 s on 4 vCPUs (AMD EPYC).", "Our DFT code, HSE06 single point (8 atoms, 72 k-points): 8 s on 16 vCPUs (AMD EPYC).", "Our DFT code, r²SCAN single point with band energies (8 atoms, 300 k-points, bands at 4 k-points): 7 s on 4 vCPUs (AMD EPYC).", "Our DFT code, r²SCAN DFPT Γ-point phonons, permittivity and Born charges with their ground state (8 atoms, 192 k-points, further k-points of its own for the field's response): 11 s on 16 vCPUs (AMD EPYC).", "pydefect, finite-size charge corrections, 30 runs: 2 to 3 s each on 4 vCPUs (AMD EPYC), summing to 77 s.", "Its runs, timed or not, include those on the perfect crystal, and any on an element, but not those behind its hull of competing phases."]}}